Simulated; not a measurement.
{"formula": "BaLaAuSe3", "space_group": "P2_1/m", "property": "electric field gradients and quadrupole couplings", "method": {"name": "r²SCAN+rVV10", "program": "dft", "known_error": "These runs use's own PAW data, which differ from the ground state's."}, "notes": ["The gradients are for atoms at rest. Vzz is the tensor's principal value of largest size. A coupling is the size of eQVzz/h, for the isotope's tabulated quadrupole moment Q (Stone, IAEA, INDC(NDS)-0833, 2021). A site's number counts its element's sites in the structure's order.", "Spin–orbit coupling is left out, which can move the gradients at and beside Au. In our tests it moved some heavy elements' by next to nothing, and Bi's in Bi₂Se₃ by over half."], "caution": "Some of these results are doubtful; see the notes after them.", "values": {"sites": {"Ba": {"Vzz_1e21_V_per_m2": 3.23, "asymmetry": 0.37, "isotope": "137Ba", "quadrupole_coupling_size_MHz": 18.5, "highest_NQR_line_MHz": 9.43}, "La": {"Vzz_1e21_V_per_m2": 2.86, "asymmetry": 0.89, "isotope": "139La", "quadrupole_coupling_size_MHz": 14.2, "highest_NQR_line_MHz": 2.79}, "Au": {"Vzz_1e21_V_per_m2": 11.0, "asymmetry": 0.21, "Vzz_axis": "at 65° to its shortest bond (to Se)", "isotope": "197Au", "quadrupole_coupling_size_MHz": 146, "highest_NQR_line_MHz": 73.6}, "Se1": {"Vzz_1e21_V_per_m2": 18.0, "asymmetry": 0.01}, "Se2": {"Vzz_1e21_V_per_m2": -1.93, "asymmetry": 0.36}, "Se3": {"Vzz_1e21_V_per_m2": -23.3, "asymmetry": 0.29}}}, "structure": {"cell": {"a": 8.911, "b": 4.311, "c": 9.505, "beta": 103.9}, "sites": [["Ba", "2e", 0.1906, 0.25, 0.2392], ["La", "2e", 0.6766, 0.25, 0.1695], ["Au", "2e", 0.0979, 0.25, 0.5861], ["Se", "2e", 0.0978, 0.25, 0.8657], ["Se", "2e", 0.5628, 0.25, 0.8409], ["Se", "2e", 0.7598, 0.25, 0.4901]], "relaxed_in": "r²SCAN+rVV10", "starting_structure": "a calculated one from the Alexandria database"}, "ground_state": {"method": "r²SCAN+rVV10", "program": "dft", "energy_above_hull_meV_per_atom": 53, "magnetic_order": "none"}, "notes_on_the_results": {"notes": ["By Löwdin's projections in the DFT code, Au's d orbitals hold 9.75 electrons, and dxy + dx²−y² − (dxz + dyz)/2 − dz² is −0.01, with z along the axis of Vzz. These counts move charge from anions to cations, so they compare only between sites with like neighbours, and to about 0.03 electron. A positive imbalance makes Vzz more positive, but uneven p orbitals, which aren't counted, often outweigh it.", "The gradient at Au is less sure than the known error says. Those of linear gold(I) were 11 to 38% too small, and those of square-planar gold(III) up to 1.9 mm/s off, most of all where the measured one is near zero.", "Where the asymmetry is near 1, Vzz's sign and axis say little.", "The remaining notes are on the crystal's structure and ground state.", "Another structure of this formula, one built by analogy with a form of BaGdAuSe₃, in space group Cmcm, lies 44 meV per atom below the crystal.", "At its size, the gap in r²SCAN+rVV10 is typically 20 to 40% too narrow, by our tests, and can be under half the real one."]}, "run_times": {"this_property": ["r²SCAN+rVV10 single point with electric field gradients (12 atoms, 100 k-points): 68 s on 4 vCPUs (Intel Xeon).", "r²SCAN+rVV10 single point (12 atoms, 100 k-points): 17 s on 16 vCPUs (AMD EPYC).", "Together these used 9.1 vCPU-minutes."]}}